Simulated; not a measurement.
{"film": "silicon-rich hydrogenated amorphous silicon nitride (SiN:H) with 13% H", "guest": "Ga", "charge": "+1", "method": "Plane-wave PAW DFT in our DFT code, at Γ, in fixed periodic cells with one added atom of the guest. Many starts were proposed by a learned potential, and r²SCAN found every structure here, with a cutoff of 330 eV, coarse grids and a held total spin. Energies are single points at those structures, with a free spin and the program's search for lower electronic states, in r²SCAN, r²SCAN+rVV10 and PBEsol at 570 eV, and in HSE06 and DD-PBE0 at 510 eV. (The cutoffs are smooth, and the program's warnings quote their upper ends, 10% higher.) Another method may prefer another site, spin or path than r²SCAN's. DD-PBE0 is PBE0 with 1/ε∞ of exact exchange, here 0.25. A full shell with a wide gap was tested for a magnetic state only in r²SCAN. There is no spin–orbit coupling, and no thermal or zero-point term. A cell's highest filled and lowest empty Kohn–Sham levels are given where they lie at the guest, shifted for its images, which can put them outside the gap.", "cells": "The film is modelled by 5 periodic cells, with no surface, which were chosen from 12 for a low energy and a wide gap. Each was built from chosen groups, with no dangling bond, by Wooten, Winer and Weaire's bond switching on our own rough springs, at a chosen 2.6 g/cm³, so its chemistry is assumed, and a deposited film has more defects. The learned potential PET-MAD-S 1.6 then relaxed each, with or without a brief anneal, and kept whichever of 50 or more local disturbances lowered it, and r²SCAN+rVV10 relaxed it to zero stress. This record uses 2 of them.", "check_against_measurements": "This film and charge haven't been checked. In the method's main check, which it missed, singly charged ions' barriers in SiO₂ and As₂Se₃ were about a quarter too low. Six looser comparisons were from 56% too low to 31% too high, and four disputed or doubtful measurements were missed by factors of 2 to 9.", "known_errors": "Cells' barriers scatter by a median 21% of their mean. A missed chain leaves a barrier too high, and a missed site too low. Searched twice as hard from another seed, 11 barriers under 2.8 eV moved by a mean of 7% (37% at worst). Higher ones are usually too high: 11 moved by a mean of 12% (39% at worst), mostly downwards. The RPA, at r²SCAN's structures, differed from 113 full shells' barriers by a mean of 4%, and VASP's r²SCAN from 14 barriers by 1%. In cells four times as large, 9 barriers at charge +1 moved by a mean of 1.4%, and 3 other saddles weren't found again. Real films have rarer and deeper traps, and other defects, than a few small cells do.", "film_alone": {"atoms_in_a_cell": {"Si": 52, "N": 56, "H": 16}, "density_g_per_cm3": 2.63, "r²SCAN_permittivity_at_Γ_as_a_median_of_three_cells": {"static": 7.06, "optical": 4.07}, "gap_at_Γ_eV": {"r²SCAN": 2.62, "r²SCAN+rVV10": 2.59, "PBEsol": 2.21, "HSE06": 3.29, "DD-PBE0": 4.03}, "flaws_summed_over_these_cells": {"Si with 3 bonds": 2}}, "definitions": "A cell's barrier is the highest top on the lowest chain of hops found that takes the guest from its lowest site to a site at least 10 Å away, and counts from the lowest site. The search, in r²SCAN, pulled the guest from the low sites in many directions, ran elastic bands between some of them, converged the saddles that mattered, and relaxed to both sides of each. The other methods were run only at the first site and r²SCAN's one or two highest tops, so they can miss their own highest. It's that atom's own barrier, with no field and no other defect. The charge is the whole cell's, and the barrier has no correction for its images. The film's strain energy is that of its atoms as they stand, with the guest taken away, over the untouched film. Its lasting change compares the last site with the first, each emptied and relaxed. Two of the film's atoms count as bonded up to 0.33 Å over their covalent radii's sum, unless both are Si, Ge, B or P and they share two or more N, O or C neighbours. A bond is listed as broken or made only if their distance also changes by over 0.5 Å, and a metal's contacts with metals, Si or Ge aren't listed.", "this_charge's_mean_energy_over_the_stablest_at_mid-gap_eV": {"r²SCAN": 0.0, "HSE06": 0.0}, "mean_barrier_eV": {"r²SCAN": 1.85, "r²SCAN+rVV10": 1.87, "PBEsol": 1.55, "HSE06": 1.88, "DD-PBE0": 1.9}, "methods_spread_percent_of_r²SCAN's": 19, "methods_agree_on_the_cells'_order": true, "rates": {"about": "log₁₀ of the rate a second of such a move, from each method's mean barrier, with an assumed prefactor of 10¹³ a second, no field, and the film and the charge unchanged. An error of 0.2 eV is 1.5 powers of ten at 400 °C.", "100 °C": {"r²SCAN": -12.0, "r²SCAN+rVV10": -12.3, "PBEsol": -7.9, "HSE06": -12.4, "DD-PBE0": -12.7, "r²SCAN's_slowest_and_fastest_cells": [-19.7, -4.3]}, "400 °C": {"r²SCAN": -0.9, "r²SCAN+rVV10": -1.0, "PBEsol": 1.4, "HSE06": -1.1, "DD-PBE0": -1.2, "r²SCAN's_slowest_and_fastest_cells": [-5.2, 3.4]}}, "by_cell": {"cell 1": {"search": "134 pulls and 5 bands met 38 sites and 8 converged saddles, in 5,204 force calls, of which the last 3,851 gained little or nothing.", "barrier_eV": {"r²SCAN": 1.28, "r²SCAN+rVV10": 1.28, "PBEsol": 1.03, "HSE06": 1.26, "DD-PBE0": 1.26}, "r²SCAN": {"lowest_site": {"film's_bonds_changed": "none", "neighbours_Å": "N 2.43", "cell's_moment_μB": 0, "film's_strain_energy_eV": 0.32, "atoms_within_3.6_Å_of_the_guest_xyz": "H 0.16 -1.65 1.76; N -2.20 -0.45 -0.95; N -0.57 1.41 -2.02; N -0.52 2.53 0.52; H 0.97 -0.62 -2.56; Si 0.85 0.84 -2.82; Si -0.56 2.91 -1.17; Si -2.13 0.67 -2.38; Si 0.85 -1.17 2.98; N -2.62 1.09 1.74; Si -3.29 0.02 0.51; N 2.30 1.58 -2.23; N 2.32 2.70 0.36"}, "highest_top": {"distance_from_the_lowest_site_Å": 10.1, "film's_bonds_changed_since_then": "none", "neighbours_Å": "H 2.07, N 2.45, N 2.52", "cell's_moment_μB": 0, "film's_strain_energy_eV": 0.48, "atoms_within_3.6_Å_of_the_guest_xyz": "H -2.02 -0.11 0.45; N 1.61 1.20 1.39; N 0.64 -2.19 -1.08; N -1.53 -0.77 -1.99; N -1.26 2.11 1.23; Si -2.66 -0.04 -0.90; N 2.79 -0.67 -0.36; H -1.55 1.50 1.99; Si 1.95 -1.32 -1.80; Si -1.04 -2.36 -1.52; Si 2.82 1.03 0.02; Si 0.43 2.57 1.52; N -1.78 -2.75 -0.03; Si 1.91 0.15 2.80; N 2.49 1.67 -1.64; N -2.77 1.64 -1.18; Si 1.87 0.59 -2.90; N 0.24 1.02 -3.38"}, "hops": [{"top_eV": 0.19, "neighbours_at_the_top_Å": "N 2.43", "next_site_eV": 0.06, "neighbours_there_Å": "H 1.93, N 2.41", "guest_moves_Å": 2.7, "film's_largest_move_Å": 0.2}, {"top_eV": 0.58, "neighbours_at_the_top_Å": "N 2.32", "next_site_eV": 0.11, "neighbours_there_Å": "N 2.44", "guest_moves_Å": 6.1, "film's_largest_move_Å": 0.8, "lesser_sites_passed": 2}, {"top_eV": 1.28, "neighbours_at_the_top_Å": "H 2.07, N 2.45, N 2.52", "next_site_eV": 0.83, "neighbours_there_Å": "N 2.21, N 2.40, Si 2.76", "guest_moves_Å": 5.7, "film's_largest_move_Å": 0.8, "lesser_sites_passed": 2}], "film's_bonds_changed_at_the_end": "none", "lasting_change_in_the_film_eV": 0.0}}, "cell 2": {"search": "7 paths that a learned potential proposed, 415 pulls (32 of them drawing together atoms of the film that had lost a bond) and 24 bands met 100 sites and 35 converged saddles, in 16,381 force calls, of which the last 3,854 gained little or nothing.", "barrier_eV": {"r²SCAN": 2.42, "r²SCAN+rVV10": 2.46, "PBEsol": 2.06, "HSE06": 2.5, "DD-PBE0": 2.54}, "r²SCAN": {"lowest_site": {"film's_bonds_changed": {"broken": {"N–H": 1}}, "neighbours_Å": "H 1.54, N 1.85, N 2.08, N 2.09", "cell's_moment_μB": 0, "film's_strain_energy_eV": 5.54, "atoms_within_3.6_Å_of_the_guest_xyz": "H 0.34 -1.08 1.04; N 1.24 1.36 -0.20; N -0.80 -0.71 -1.78; N -1.61 1.01 0.88; Si -2.41 -0.55 1.44; Si 1.42 2.26 1.23; Si -0.15 -2.36 -1.90; Si 1.60 1.98 -1.71; Si -0.84 2.15 2.05; N 1.30 0.66 -2.76; N -0.55 -3.06 -0.38; Si -0.24 0.25 -3.24; Si -2.72 1.82 -0.40; Si -2.17 -2.56 0.11; Si -2.56 -0.83 -2.06; N 1.54 -2.21 -2.11; H 2.97 0.61 1.75; N 2.37 1.27 2.25; N -3.36 0.34 -1.13"}, "highest_top": {"distance_from_the_lowest_site_Å": 5.9, "film's_bonds_changed_since_then": {"broken": {"Si–Si": 1, "Si–N": 1}, "made": {"N–H": 1}}, "neighbours_Å": "H 1.58, N 1.96, Si 2.35", "cell's_moment_μB": 0, "lowest_empty_level": {"over_the_film's_valence_edge_eV": 0.9, "share_on_the_guest": 0.03}, "film's_strain_energy_eV": 5.17, "atoms_within_3.6_Å_of_the_guest_xyz": "H -0.58 -0.79 -1.24; N 1.70 -0.66 0.71; Si -0.32 1.28 1.95; Si -1.79 -1.84 -0.15; H 1.91 1.74 -0.09; Si 2.32 0.88 1.05; H -0.08 2.48 -1.38; Si 1.27 -0.46 -2.51; Si 1.63 -2.31 0.77; H -0.71 2.61 1.45; N 1.37 1.41 2.41; Si 0.58 -3.09 -1.12; N 0.86 -2.14 -2.55; N 0.31 0.76 -3.36; N -3.32 -1.12 -0.67; Si -1.10 -2.75 2.01"}, "hops": [{"top_eV": 2.37, "neighbours_at_the_top_Å": "H 1.61, N 2.11, N 2.12", "next_site_eV": 0.49, "neighbours_there_Å": "N 2.34", "guest_moves_Å": 2.3, "film's_largest_move_Å": 2.2, "lesser_sites_passed": 2}, {"top_eV": 2.34, "neighbours_at_the_top_Å": "H 1.77, H 1.86, N 2.29, Si 2.86", "next_site_eV": 0.83, "neighbours_there_Å": "H 1.87, H 1.89, N 1.91, H 1.94, Si 2.33", "guest_moves_Å": 4.0, "film's_largest_move_Å": 1.0}, {"top_eV": 1.91, "neighbours_at_the_top_Å": "H 1.88, H 1.96, N 1.99, Si 2.39, Si 2.55", "next_site_eV": 1.57, "neighbours_there_Å": "H 1.82, H 1.94, N 2.02, Si 2.44, Si 2.46", "guest_moves_Å": 0.4, "film's_largest_move_Å": 1.9}, {"top_eV": 2.42, "neighbours_at_the_top_Å": "H 1.58, N 1.96, Si 2.35", "next_site_eV": 0.7, "neighbours_there_Å": "N 1.97, H 1.98, Si 2.34, Si 2.37", "guest_moves_Å": 1.0, "film's_largest_move_Å": 2.3}, {"top_eV": 2.29, "neighbours_at_the_top_Å": "H 1.54, N 2.08, Si 2.29, Si 2.51, Si 2.59", "next_site_eV": 0.65, "neighbours_there_Å": "H 2.10, N 2.42", "guest_moves_Å": 4.4, "film's_largest_move_Å": 2.2, "lesser_sites_passed": 4}, {"top_eV": 1.89, "top_is": "a site with next to no barrier beside it", "neighbours_at_the_top_Å": "H 1.86, N 2.13, N 2.41, N 2.46, Si 2.57", "next_site_eV": 1.89, "neighbours_there_Å": "H 1.86, N 2.13, N 2.41, N 2.46, Si 2.57", "guest_moves_Å": 2.6, "film's_largest_move_Å": 1.8}], "film's_bonds_changed_at_the_end": {"made": {"N–H": 1}}, "lasting_change_in_the_film_eV": 0.15}}}, "run_times": ["further relaxations at one charge, in r²SCAN at the searches' cutoff, in our DFT code, 2 runs (125 atoms): 1,848 to 2,131 s each on 8 vCPUs (Intel Xeon).", "a stretch of the search for hops, in r²SCAN at the searches' cutoff, in our DFT code, 6 runs (125 atoms): 3,907 to 7,785 s each on 16 vCPUs (AMD EPYC, Intel Xeon).", "bands that could complete a lower chain, in r²SCAN at the searches' cutoff, in our DFT code (125 atoms): 20 s on one H100.", "single points in r²SCAN, with the search for lower states, in our DFT code, 6 runs (124 to 125 atoms): 55 to 897 s each on 8 vCPUs (AMD EPYC, AMD EPYC 9755, Intel Xeon).", "single points in r²SCAN, then r²SCAN+rVV10, then PBEsol, with the search for lower states, in our DFT code, 5 runs (125 atoms): 81 to 210 s each on 8 vCPUs (AMD EPYC, AMD EPYC 9755, Intel Xeon).", "single points in HSE06, then DD-PBE0, with the search for lower states, in our DFT code, 5 runs (125 atoms): 13 to 39 s each on one H100.", "relaxations of the film with the guest taken out, in r²SCAN at the searches' cutoff, in our DFT code, 2 runs (124 atoms): 183 to 256 s each on 4 vCPUs (AMD EPYC, AMD EPYC 9755).", "searches for saddles and their ends with a learned potential, and not DFT, 2 runs (125 atoms): 620 to 723 s each on one shared H100.", "saddles from proposed paths, in r²SCAN at the searches' cutoff, in our DFT code (125 atoms): 3,978 s on 8 vCPUs (Intel Xeon)."]}